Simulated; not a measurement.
{"material": "perovskite CaTiO₃ with 1 Al for Ti and 1 Ta for Ti in 8 formula units, in the lowest arrangement found, stress-free", "wanted": "its permittivity, soft modes and gap, as a capacitor's dielectric", "series": ["perovskite ATiO₃ with 1 Al for Ti and 1 Ta for Ti in 8 formula units, in the lowest arrangement found, stress-free: A changes", "perovskite CaTiO₃ with 1 Al for Ti and 1 M for Ti in 8 formula units, in the lowest arrangement found, stress-free: M changes", "perovskite CaTiO₃ with 1 Al for Ti in 8 formula units, made neutral, in the lowest arrangement found, stress-free: what makes it neutral changes", "perovskite CaTiO₃ with 1 M for Ti and 1 Ta for Ti in 8 formula units, in the lowest arrangement found, stress-free: M changes"], "method": "Plane-wave PAW DFT in VASP 6.6.1 (a patched build, r10), at 0 K and without spin, in a neutral periodic cell, Ca₈Ti₆AlTaO₂₄. It has a cutoff of 600 eV, mostly the GW potentials, a correction for Pulay stress, and 8 k-points, moved a quarter of a step off Γ. The learned potential PET-MAD relaxed all 3 distinct arrangements of the added and missing atoms. It then searched for distortions from 40 shaken starts, and PBEsol relaxed its lowest 3 minima and went on from the lowest. Each functional relaxed the atoms and the lattice itself, and went on downhill wherever a vibration at Γ was unstable, alone or with a strain, whose stiffness was taken from the learned potential. So only distortions with this cell's period were tried. Force constants are by central differences: along all 117 directions in PBEsol, and along the soft and polar ones (20 in r²SCAN+rVV10 and 21 in the LDA) in the others, with PBEsol's between the rest. Optical permittivities and Born charges are by perturbation theory, which VASP doesn't have for meta-GGAs. So each permittivity that is labelled r²SCAN+rVV10 has that functional's structure and forces, but PBEsol's optical part and Born charges on that structure. For fields of 1 MV/cm, the atoms are relaxed at fixed strain under the field's forces on their zero-field Born charges, with the symmetry that the field leaves. Gaps are on a finer mesh through Γ. A hybrid's is for the r²SCAN+rVV10 structure, as PBEsol's gap there plus the hybrid's change from it on a coarse mesh. The dielectric-dependent hybrid is PBE0 with its share of exact exchange set to 1 over PBEsol's mean optical permittivity there.", "definitions": "Permittivities are relative and at fixed strain, for one domain with classical ions at 0 K, and have no part from moving walls, hopping defects or carriers. a, b and c are the conventional axes of the ideal perovskite structure, as this cell deforms them. Where it shears them, values along a, b and c are along the three perpendicular directions that lie nearest to them. A mean is a third of the trace. A numerical range is for every force constant being 0.1 eV/Å² stiffer or softer, and a permittivity is given as over a value where a direction that carries a dipole is too flat to resolve. The permittivity between two fields is the change in electric displacement over the change in field, each applied to the relaxed cell. An axis's soft mode is the lowest transverse vibration that gives at least a tenth of the ions' permittivity along it, or else the one that gives most. Where several give about a tenth, a slight change in the forces can change which that is. A negative frequency is an imaginary one. A polar distortion is one that allows a polarisation which the ions on their ideal sites wouldn't, and may be only a dopant's off-centring. Shifts are from the nearest ideal sites, less the anions' mean shift. Their polarisation has no part from the electrons, and includes that of the atoms that move around a dopant or vacancy, which isn't ferroelectricity. Space groups hold within 0.012 Å, and coordinations are Hoppe's effective ones. A cell's framework is the bonds of the cations on Ti's sites, up to 1.3 times each one's mean length. The cell counts as its phase while it keeps most of the ideal framework's bonds, gains few others, and keeps roughly its shape, so it may be tilted, distorted, or rebuilt around a dopant.", "known_errors": ["Against measurements, where the first method is judged by marks that were set beforehand. In these checks alone, a cell with any polar distortion counts as having a 1/ε of 0, since none of the measured crystals is ferroelectric.", "1/ε of titanates and KTaO₃ at room temperature, in r²SCAN+rVV10, PBEsol and the LDA: 5 values are off by a mean 46%, 61% and 32%, or with signs −43%, −61% and −12% (mark 20%). That misses. Scored again afterwards, with each polar cell's own permittivity: 5 values are off by a mean 36%, 42% and 32%, or with signs −33%, −41% and −12%.", "1/ε of rutile, titanates and BaZrO₃ under 50 K, in r²SCAN+rVV10, PBEsol and the LDA: 6 values are off by a mean 32%, 49% and 31%, or with signs −27%, −49% and −2.7% (mark 20%). That misses.", "1/ε between undoped oxides or their axes, in r²SCAN+rVV10, PBEsol and the LDA: 20 changes are off by 23%, 24% and 26% of their mean size (mark 50%); the sign is right in 20, 20 and 20 of 20 (mark 80%). That passes. Scored again afterwards, with each polar cell's own permittivity: 20 changes are off by 24%, 26% and 26% of their mean size; the sign is right in 20, 19 and 20 of 20.", "1/ε with doping or alloying, in rutile, perovskites and MgO, where Al in rutile has only a sign, in r²SCAN+rVV10, PBEsol and the LDA: 7 changes are off by 132%, 122% and 136% of their mean size (mark 50%); the sign is right in 8, 5 and 7 of 10 (mark 80%). That misses. Scored again afterwards, with each polar cell's own permittivity: 7 changes are off by 62%, 72% and 63% of their mean size; the sign is right in 8, 6 and 7 of 10.", "Whether a crystal, alloy or strained film is ferroelectric when cold, in r²SCAN+rVV10, PBEsol and the LDA: it's right in 17, 15 and 17 of 19 (mark 80%). That passes.", "SrTiO₃'s permittivity between ±1 MV/cm at room temperature, from a fit that is probably extrapolated, and which of two directions in rutile a field lowers more, in r²SCAN+rVV10, PBEsol and the LDA: 1 value is off by 39%, 54% and 17%, or with signs 39%, 54% and 17% (mark 30%); the sign is right in 1, 1 and 1 of 1 (mark 100%). That misses.", "Undoped oxides' soft modes at room temperature, in r²SCAN+rVV10, PBEsol and the LDA: 11 values are off by a mean 17%, 27% and 15%, or with signs −14%, −27% and −9% (mark 15%). That misses.", "Undoped oxides' lattice constants at room temperature, in r²SCAN+rVV10, PBEsol and the LDA: 12 values are off by a mean 0.2%, 0.3% and 1.2%, or with signs −0.2%, −0.3% and −1.2% (mark 0.5%). That passes.", "Undoped oxides' optical permittivity, which for the first method is PBEsol's on its structure, in r²SCAN+rVV10, PBEsol and the LDA: 7 values are off by a mean 15%, 16% and 15%, or with signs 15%, 16% and 15% (mark 10%). That misses.", "Undoped oxides' gaps, mostly optical ones, in HSE06, the dielectric-dependent hybrid, r²SCAN+rVV10, PBEsol and the LDA: 18 values are off by a mean 8%, 6%, 29%, 42% and 40%, or with signs −2.6%, 3.0%, −29%, −42% and −40% (mark 10%); 11 changes are off by 38%, 20%, 38%, 48% and 43% of their mean size (mark 50%); the sign is right in 10, 11, 10, 9 and 10 of 11 (mark 80%). That passes.", "Undoped CaTiO₃'s permittivity in r²SCAN+rVV10 is about 290 to 590 along its axes, against a measured 170 at room temperature (quoted by Železný and others).", "A ferroelectric cell's permittivity is that of one frozen domain. So a dopant or strain that makes it more polar can lower it here, and yet raise it at room temperature, by bringing the Curie point nearer. No such permittivity has a check against measurements.", "A finer k-mesh moved a soft mode's force constant by up to 0.1 eV/Å² in rutile, anatase and SrTiO₃, which is about 3% of a permittivity of 100, and 30% of one of 1,000. Equivalent axes can differ by as much. Four cases were repeated whole on finer meshes, which moved their gaps by under 1%.", "In the first 63 repeats in Quantum ESPRESSO, with other potentials, PBEsol's 1/ε differed by a median 3%. Soft crystals differed more: KTaO₃'s permittivity was about 330 here and 2,500 there, and BaO's 109 and 75.", "A doped cell is one arrangement, and not an average over them. So the arrangement, and the cell's shape, can decide the sign of a change, and of a trend with the share.", "The learned potential slightly favours polar forms. Of the first 135 cells that were searched again from another seed, two ended lower, by 1 and 4 meV per formula unit. "], "doubts": ["Some of these results are doubtful; see the notes after them."], "static_permittivity_along_a_b_c": {"r²SCAN+rVV10": [174, 184, 141], "PBEsol": [295, 362, 199], "LDA": [114, 116, 99.5]}, "mean_static_permittivity": {"r²SCAN+rVV10": 166, "PBEsol": 285, "LDA": 110}, "principal_static_permittivities": {"r²SCAN+rVV10": [123, 167, 208], "PBEsol": [163, 313, 379], "LDA": [89.2, 114, 127]}, "optical_permittivity_along_a_b_c": {"PBEsol on the r²SCAN+rVV10 structure": [5.81, 5.81, 5.78], "PBEsol": [5.81, 5.8, 5.78], "LDA": [5.83, 5.82, 5.79]}, "along b (the most polarisable axis in PBEsol)": {"static_permittivity's_numerical_range": {"r²SCAN+rVV10": [167, 204], "PBEsol": [293, 484], "LDA": [110, 124]}, "permittivity_between_fields_of_±1_MV_per_cm": {"r²SCAN+rVV10": 118, "PBEsol": 132, "LDA": 96.2}, "polarisation_gained_in_each_field_uC_per_cm2": {"r²SCAN+rVV10": [10.4, 10.4], "PBEsol": [11.61, 11.61], "LDA": [8.43, 8.43]}, "energy_stored_in_each_field_J_per_cm3": {"r²SCAN+rVV10": [4.35, 4.35], "PBEsol": [4.34, 4.34], "LDA": [3.85, 3.85]}}, "soft_mode_along_a_b_c_per_cm": {"r²SCAN+rVV10": [82, 77, 82], "PBEsol": [61, 50, 61], "LDA": [97, 91, 97]}, "its_share_of_the_ions'_permittivity": {"r²SCAN+rVV10": [0.54, 0.6, 0.23], "PBEsol": [0.69, 0.75, 0.28], "LDA": [0.15, 0.16, 0.27]}, "the_cell's_lowest_and_highest_optical_vibration_per_cm": {"PBEsol": [50, 841]}, "gap_eV": {"r²SCAN+rVV10": 2.72, "PBEsol": 2.36, "LDA": 2.38, "HSE06": 3.87, "dielectric-dependent hybrid": 3.9}, "dielectric-dependent_hybrid's_share_of_exact_exchange": 0.172, "space_group": {"r²SCAN+rVV10": "P-1", "PBEsol": "P-1", "LDA": "P-1"}, "a_b_c_A": {"r²SCAN+rVV10": [3.807, 3.81, 3.803], "PBEsol": [3.805, 3.808, 3.799], "LDA": [3.769, 3.772, 3.761]}, "angles_deg": {"r²SCAN+rVV10": [90.0, 89.9, 90.7], "PBEsol": [90.0, 89.9, 90.9], "LDA": [90.0, 89.9, 91.0]}, "volume_per_formula_unit_A3": {"r²SCAN+rVV10": 55.16, "PBEsol": 55.04, "LDA": 53.47}, "mean_polar_shift_of_Ti_along_a_b_c_A": {"r²SCAN+rVV10": [0.0, 0.0, 0.0], "PBEsol": [0.0, 0.0, 0.0], "LDA": [0.0, 0.0, 0.0]}, "mean_angle_at_the_anions_that_join_octahedra_deg": {"r²SCAN+rVV10": 155.1, "PBEsol": 154.4, "LDA": 153.6}, "what_explains_them_in_r²SCAN+rVV10": {"by_element": {"Ca": {"mean_bond_A": 2.472, "shortest_bond_A": 2.322, "coordination": 7.8, "largest_shift_A": 0.3, "mean_PBEsol_born_charge_along_a_b_c_e": [2.48, 2.48, 2.46]}, "Ti": {"mean_bond_A": 1.952, "shortest_bond_A": 1.934, "coordination": 6.0, "largest_shift_A": 0.0, "mean_PBEsol_born_charge_along_a_b_c_e": [6.69, 6.64, 6.68]}, "Al": {"mean_bond_A": 1.915, "shortest_bond_A": 1.908, "coordination": 6.0, "largest_shift_A": 0.0, "mean_PBEsol_born_charge_along_a_b_c_e": [3.88, 3.93, 3.92]}, "Ta": {"mean_bond_A": 1.974, "shortest_bond_A": 1.973, "coordination": 6.0, "largest_shift_A": 0.0, "mean_PBEsol_born_charge_along_a_b_c_e": [7.64, 7.81, 7.7]}, "O": {"largest_shift_A": 0.53, "mean_PBEsol_born_charge_along_a_b_c_e": [-2.98, -2.98, -2.97]}}, "framework's_bonds": {"ideal": 48, "lost": 0, "new": 0}, "valence_edge": {"over_the_mean_potential_at_the_oxygen_cores_eV": 122.05, "elements'_shares": {"O": 0.95}}, "conduction_edge": {"over_the_mean_potential_at_the_oxygen_cores_eV": 124.77, "elements'_shares": {"Ti": 0.83, "Ta": 0.11}}}, "changes": {"from": "perovskite CaTiO₃, stress-free", "1000 over the mean static permittivity": {"r²SCAN+rVV10": 4.0, "PBEsol": 3.3, "LDA": 3.9, "methods_agree_on_the_sign": "yes", "note": "In PBEsol this change is only an estimate, since a direction in the cell that it's compared with is too flat to resolve. With a force constant of 0.02 eV/Å² there, 1000 over that cell's permittivity is 0.2, but it could be from 0 to 0.9."}, "the permittivity between fields of ±1 MV/cm along the most polarisable axis": {"r²SCAN+rVV10": -73.0, "PBEsol": -76.0, "LDA": -52.8, "methods_agree_on_the_sign": "yes"}, "the gap, in eV": {"r²SCAN+rVV10": -0.12, "PBEsol": -0.07, "LDA": -0.04, "HSE06": -0.1, "dielectric-dependent hybrid": 0.04, "methods_agree_on_the_sign": "no"}}, "r²SCAN+rVV10_structure": {"cell_A": [[7.614, -0.05, 0.003], [-0.049, 7.62, 0.0], [0.003, 0.0, 7.606]], "fractional_positions": {"Ca": "0.0322 0.9986 0.9910; 0.9866 0.0274 0.5100; 0.0252 0.4711 0.9909; 0.9955 0.5134 0.5110; 0.5045 0.9866 0.9890; 0.4748 0.0289 0.5091; 0.5134 0.4726 0.9900; 0.4678 0.5014 0.5090", "Ti": "0.2500 0.2500 0.2500; 0.2500 0.7500 0.2500; 0.2500 0.7500 0.7500; 0.7500 0.2500 0.2500; 0.7500 0.2500 0.7500; 0.7500 0.7500 0.7500", "Al": "0.2500 0.2500 0.7500", "Ta": "0.7500 0.7500 0.2500", "O": "0.2730 0.2795 0.9980; 0.9981 0.2026 0.2189; 0.2953 0.9989 0.2202; 0.2270 0.2205 0.5020; 0.0014 0.2174 0.7793; 0.2810 0.0018 0.7768; 0.1963 0.7307 0.0013; 0.0007 0.7951 0.3004; 0.2047 0.5011 0.2798; 0.3037 0.7693 0.4987; 0.9987 0.7821 0.7023; 0.2190 0.4982 0.7232; 0.7098 0.2143 0.0014; 0.5019 0.2974 0.2811; 0.7019 0.9995 0.2987; 0.7902 0.2857 0.4986; 0.4986 0.2826 0.7207; 0.7148 0.9982 0.7035; 0.7855 0.8100 0.9998; 0.4993 0.7049 0.1996; 0.7981 0.5005 0.2013; 0.7145 0.6900 0.5002; 0.5013 0.7179 0.7977; 0.7852 0.5018 0.7965"}}, "notes_on_the_results": {"doubts": ["In PBEsol a vibration that carries a dipole is so soft that the static permittivity along b (the most polarisable axis in PBEsol) is uncertain by more than 20%.", "The functionals differ more than twofold on the static permittivity along b (the most polarisable axis in PBEsol)."]}, "run_times": ["a search with the learned potential PET-MAD (40 atoms): 268 s on 16 vCPUs (AMD EPYC).", "PBEsol relaxation in VASP, 4 runs (40 atoms): 259 to 431 s each on 32 vCPUs (AMD EPYC).", "PBEsol forces on displaced atoms in VASP, 8 runs (40 atoms): 1,301 to 2,877 s each on 32 vCPUs (AMD EPYC, Intel Xeon).", "r²SCAN+rVV10 relaxation in VASP (40 atoms): 662 s on 32 vCPUs (AMD EPYC).", "PBEsol permittivity and Born charges by perturbation theory in VASP, 2 runs (40 atoms): 1,327 to 1,802 s each on 32 vCPUs (AMD EPYC, Intel Xeon).", "r²SCAN+rVV10 forces on displaced atoms in VASP, 6 runs (40 atoms): 748 to 1,234 s each on 32 vCPUs (AMD EPYC, Intel Xeon).", "r²SCAN+rVV10 relaxation under constant forces in VASP, 2 runs (40 atoms): 1,144 to 1,573 s each on 32 vCPUs (AMD EPYC).", "r²SCAN+rVV10 levels on a fine mesh in VASP (40 atoms): 691 s on 32 vCPUs (AMD EPYC).", "PBEsol relaxation under constant forces in VASP (40 atoms): 728 s on 32 vCPUs (AMD EPYC).", "PBEsol levels on a fine mesh in VASP, 2 runs (40 atoms): 381 to 652 s each on 32 vCPUs (AMD EPYC, Intel Xeon).", "LDA relaxation in VASP (40 atoms): 394 s on 32 vCPUs (AMD EPYC).", "LDA forces on displaced atoms in VASP, 3 runs (40 atoms): 244 to 1,527 s each on 32 vCPUs (AMD EPYC).", "LDA permittivity and Born charges by perturbation theory in VASP (40 atoms): 997 s on 32 vCPUs (AMD EPYC).", "LDA relaxation under constant forces in VASP (40 atoms): 408 s on 32 vCPUs (AMD EPYC).", "LDA levels on a fine mesh in VASP (40 atoms): 961 s on 32 vCPUs (AMD EPYC).", "HSE06 single point in VASP (40 atoms): 2,233 s on 32 vCPUs (AMD EPYC).", "dielectric-dependent hybrid single point in VASP (40 atoms): 1,038 s on 32 vCPUs (AMD EPYC)."]}